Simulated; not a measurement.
{"formula": "RhGe", "space_group": "P2_1/c", "property": "relaxed structure and formation energy", "method": {"name": "r²SCAN", "program": "dft", "known_error": "On alloys and other crystals with few anions or none in our tests, it missed measured formation enthalpies by 0.05 eV per atom and volumes by 1.5% on average. Its competing phases and elements may have used any of our builds. Put on one zero, their energies agreed within 0.13 meV per atom in nine of ten, but about one magnetic run in fifty ended in another state."}, "notes": ["A learned potential took the relaxation's first steps, and DFT finished it. No distortion of lower symmetry was looked for, except any that an order of spins or orbitals brings, so the crystal may be unstable against one.", "The hull is built from a list of measured and predicted phases of these elements, in the same method. Most of those were relaxed by a learned potential and then loosely by DFT, which in a few left the potential's cell as it was.", "In our tests the cohesive energies of 22 transition metals missed by 0.4 eV per atom on average, and a compound carries its elements' errors in proportion.", "The states at the Fermi level are averaged over about 0.1 eV.", "The formation energy is relative to fcc Rh and diamond Ge."], "structure": {"cell": {"a": 4.737, "b": 4.678, "c": 5.783, "beta": 114.45}, "sites": [["Rh", "4e", 0.1993, 0.1403, 0.3754], ["Ge", "4e", 0.2827, 0.6506, 0.5526]], "relaxed_in": "r²SCAN", "before_relaxation": {"source": "a calculated one from the Alexandria database", "space_group": "P2_1/c", "cell": {"a": 4.787, "b": 4.735, "c": 5.817, "beta": 115.06}, "sites": [["Rh", "4e", 0.1987, 0.142, 0.3787], ["Ge", "4e", 0.2859, 0.6519, 0.5581]]}}, "values": {"formation_energy_eV_per_atom": -0.494, "energy_above_hull_meV_per_atom": 64, "cohesive_energy_eV_per_atom": 5.15, "band_gap_eV": 0.0, "states_at_fermi_level_per_eV_per_atom": 0.11, "unenhanced_sommerfeld_coefficient_mJ_per_K2_per_mol_of_atoms": 0.26, "density_g_per_cm3": 10.0, "volume_Å3_per_atom": 14.58, "magnetic_order": "none", "dimensions_of_bonding": 3, "is_polar": false, "nearest_neighbours_Å": {"Rh–Ge": 2.47}, "neighbours": {"Rh": "7 Ge (6 at 2.47 to 2.67 and 1 at 3.20 Å) and 6 Rh at 2.92 to 3.10 Å", "Ge": "7 Rh (6 at 2.47 to 2.67 and 1 at 3.20 Å) and 4 Ge (1 at 2.76, 1 at 2.86 and 2 at 3.04 Å)"}, "lowest_mixture_of_other_formulas": [{"formula": "Rh4Ge5", "space_group": "P-4c2", "share_of_atoms": 0.643, "formation_energy_eV_per_atom": -0.491, "structure_is_by_analogy": true}, {"formula": "Rh3Ge2", "space_group": "P-3m1", "share_of_atoms": 0.357, "formation_energy_eV_per_atom": -0.516, "structure_is_by_analogy": true}], "energy_above_that_mixture_meV_per_atom": 6}, "measured": ["Measured on RhGe (P213): Sommerfeld coefficient 1.45 mJ/(K² mol of atoms) (from 4 to 7 K, from the heat capacity, on a polycrystal).", "Measured on RhGe (P213): Sommerfeld coefficient 0.2 mJ/(K² mol of atoms) (at low temperatures, from the heat capacity, on a single crystal).", "Measured on RhGe (P213): band gap 0 eV (metallic, no gap).", "Measured on RhGe (P213): band gap 0 eV (a metal, no gap).", "Measured on RhGe (orthorhombic, Pnma): density 9.7 g/cm³.", "Measured on RhGe (Pnma): density 9.7 g/cm³ (experimental, not X-ray).", "Measured on RhGe (Pnma): density 9.7 g/cm³ (calculated from X-ray cell).", "Measured on RhGe (Pnma): formation enthalpy -113.8 kJ/mol, or -0.5897 eV/atom (direct synthesis calorimetry).", "Measured on RhGe (Pnma): formation enthalpy -113.8 kJ/mol (direct synthesis calorimetry).", "Measured on RhGe (Pnma): formation enthalpy -110 kJ/mol (by direct synthesis calorimetry).", "Measured on GeRh (Pnma): volume 15.01 Å³/atom (diffraction)."], "notes_on_the_results": {"notes": ["The crystal lies 64 meV per atom above another structure of this formula, a measured one (COD 9008941) in space group Pnma. That structure has a formation energy of −0.558 eV per atom and 15.1 Å³ per atom, and is listed with 8 atoms in its primitive cell. On its own mesh of k-points, that structure's gap is zero in r²SCAN.", "The relaxed crystal is itself among the listed phases, one built by analogy with a form of RhSi.", "No lower state came from starting with parallel spins.", "It has no gap, as the valence and conduction bands overlap, by at least 0.57 eV."]}, "run_times": {"relaxation_and_ground_state": ["The learned potential PET-MAD, first guess at the structure, which DFT may not use (8 atoms): 14 s on 4 vCPUs (Intel Xeon).", "r²SCAN single point, 4 runs (8 atoms): from 6 s (288 k-points, light settings) to 18 s (288 k-points, spin-polarised, light settings) on 4 vCPUs, summing to 47 s.", "r²SCAN single point (8 atoms, 756 k-points): 9 s on 16 vCPUs (Intel Xeon).", "r²SCAN relaxation (8 atoms, 336 k-points, 6 steps): 14 s on 16 vCPUs (Intel Xeon).", "r²SCAN single point with band energies, 2 runs (8 atoms, 392 k-points): 10 s (bands at 519 k-points) and 36 s (bands at 1,839 k-points) on 16 vCPUs.", "r²SCAN single point with band energies (8 atoms, 392 k-points, bands at 22 k-points): 17 s on 4 vCPUs (Intel Xeon).", "Together these used 24 vCPU-minutes."]}}